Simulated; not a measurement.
{"formula": "SrAg2SnSe2S2", "space_group": "C2", "property": "band gap under pressure", "method": {"name": "r²SCAN+rVV10, from cells of slightly less and more volume with the shape and atoms relaxed, at 0 K", "program": "dft", "known_error": "In our tests of r²SCAN on nine mostly stiff crystals without moments, the gap's dE/d ln V was on average 1.0 eV from the measured one and its dE/dP 7 meV per GPa, though a soft crystal's error per GPa can be many times that."}, "notes": ["The slopes leave out spin–orbit coupling, which can change them.", "The remaining notes are on the crystal's structure and ground state.", "r²SCAN+rVV10 puts Cu's and Ag's filled d levels too high, so such a compound's gap is typically 0.6 to 1.1 eV too narrow, and can close."], "structure": {"cell": {"a": 10.641, "b": 7.027, "c": 7.218, "beta": 132.26}, "sites": [["Ag", "4c", 0.1878, 0, 0.6705], ["Sr", "2a", 0, -0.0101, 0], ["Sn", "2b", 0, 0.5036, 0.5], ["Se", "4c", 0.1782, 0.2902, 0.8809], ["S", "4c", 0.1791, 0.6978, 0.485]], "relaxed_in": "r²SCAN+rVV10", "starting_structure": "a calculated one from the Open Quantum Materials Database"}, "values": {"gap_slope_with_pressure_meV_per_GPa": -49.5, "gap_slope_with_log_volume_eV": 1.97, "least_direct_gap_slope_with_log_volume_eV": 1.67, "hydrostatic_bulk_modulus_GPa": 39.8}, "ground_state": {"method": "r²SCAN+rVV10", "program": "dft", "energy_above_hull_meV_per_atom": 25, "band_gap_eV": 0.33, "band_gap_with_spin_orbit_eV": 0.33, "magnetic_order": "none"}, "notes_on_the_results": {"notes": ["With 1% less and more volume (steps of 0.01 in ln V), and the shape and atoms relaxed, the pressure changes by +0.41 and −0.38 GPa, which is a bulk modulus of 39.8 GPa. Each 1% of volume changes a by 0.41%, b by 0.06% and c by 0.53%, and the angles too.", "The r²SCAN+rVV10 gap changes by −19 meV when squeezed and by +20 meV when stretched, so dE/d ln V is 1.97 eV and dE/dP is −49.5 meV per GPa.", "The least direct gap changes by −16 meV when squeezed and by +18 meV when stretched, so its dE/d ln V is 1.67 eV and its dE/dP is −42.0 meV per GPa."]}, "run_times": {"this_property": ["r²SCAN+rVV10 relaxation in a fixed cell, 9 runs (8 atoms, 192 k-points): from 10 s (1 step) to 26 s (6 steps) on 16 vCPUs (AMD EPYC), summing to 2.9 min.", "r²SCAN+rVV10 single point with band energies, 3 runs (8 atoms, 108 k-points, bands at 59 k-points): 8 to 9 s each on 16 vCPUs (AMD EPYC), summing to 25 s.", "Together these used 52 vCPU-minutes."]}}